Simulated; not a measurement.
{"formula": "TaNbO2N2", "space_group": "C2/m", "property": "Bader charges", "method": {"name": "r²SCAN, with Bader's analysis of the density", "program": "our DFT code", "known_error": "In our tests on over 100 crystals, our DFT code's and VASP's mean charges of an element differed by 0.01 e in the median, and by about 0.3 e at most, in perchlorates, where our DFT code's match a calculation with all the electrons."}, "notes": ["Sites are numbered by element in the order of the structure's list, and are given only where an element's atoms differ by 0.05 e or more.", "A Bader charge is not an oxidation state: in a salt it's usually smaller, and in an alloy it also counts how the atoms share the space.", "Our own script averages the atoms' charges, and gives any maximum of the density on a bond between two like atoms of a non-metal or metalloid to those atoms.", "The values leave out spin–orbit coupling.", "The remaining notes are on the crystal's structure and ground state.", "The gap in r²SCAN is typically 20 to 30% too narrow, by our tests."], "values": {"mean_charges_e": {"Ta": 2.91, "Nb": 2.62, "O": -1.22, "N": -1.54}, "charges_of_unlike_sites_e": {"O1": -1.18, "O2": -1.27, "N1": -1.5, "N2": -1.59}, "mean_basin_volumes_Å3": {"Ta": 9.6, "Nb": 10.1, "O": 15.2, "N": 14.9}}, "structure": {"cell": {"a": 13.086, "b": 3.855, "c": 6.746, "beta": 107.77}, "sites": [["Ta", "4i", 0.1046, 0, 0.211], ["Nb", "4i", 0.1857, 0, 0.8065], ["O", "4i", 0.1411, 0, 0.5068], ["O", "4i", 0.3681, 0, 0.7905], ["N", "4i", 0.0539, 0, 0.8625], ["N", "4i", 0.2575, 0, 0.148]], "relaxed_in": "r²SCAN", "starting_structure": "a calculated one, made by putting other elements into a structure from the Materials Project or the Crystallography Open Database and relaxing it with the learned potential PET-OMat"}, "ground_state": {"method": "r²SCAN", "program": "our DFT code", "energy_above_hull_meV_per_atom": 41, "magnetic_order": "none"}, "run_times": {"this_property": ["Our DFT code, r²SCAN single point with Bader charges (12 atoms, 240 k-points): 21 s on 4 vCPUs (AMD EPYC)."]}}